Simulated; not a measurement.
{"formula": "CsTc2F11", "space_group": "Ibam", "property": "magnetic ordering temperature, exchange couplings and magnons", "method": {"name": "r²SCAN fit to collinear orders' energies, with a classical Monte Carlo", "program": "The DFT code and UppASD 6.0.2", "known_error": "On insulators in our tests, it came within a quarter of the measured ordering temperature for 8 of 17, and was mostly too high."}, "notes": ["The couplings are from the energies of collinear orders, with the relaxed crystal held. 13 runs were made, in cells of up to 56 atoms. The k-meshes have 24 to 45 points.", "The Curie–Weiss temperature is much rougher than an ordering temperature, and can have the wrong sign where couplings compete.", "A coupling's neighbours are the number of such pairs that an atom of its first site has, on average.", "With the same couplings, quantum spins S would have mean-field and Curie–Weiss temperatures (S + 1)/S times as large as these classical ones.", "The remaining notes are on the crystal's structure and ground state.", "r²SCAN can choose the wrong magnetic order, or give one to a crystal that really has none."], "caution": "Some of these results are doubtful; see the notes after them.", "structure": {"cell": {"a": 9.274, "b": 10.35, "c": 10.736}, "sites": [["Cs", "4a", 0, 0, 0.25], ["Tc", "8j", 0.094, 0.3254, 0], ["F", "4d", 0.5, 0, 0], ["F", "8j", 0.3274, 0.6587, 0], ["F", "16k", -0.0335, 0.2744, 0.1225], ["F", "16k", 0.2203, 0.3842, 0.121]], "relaxed_in": "r²SCAN", "starting_structure": "a calculated one from the Alexandria database"}, "values": {"neel_temperature_K": 5.3, "mean_field_temperature_K": 83, "curie_weiss_temperature_K": -70, "model_keeps_the_order": true, "magnon_bandwidth_meV": 12, "fastest_magnon_speed_km_per_s": 4.3, "mean_spins_with_what_they_induce_μB": {"Tc": 2.0}, "chief_couplings": [{"pair": "Tc–Tc", "distance_Å": 4.01, "neighbours": 1, "spins": "opposed", "J_meV": -19.8}, {"pair": "Tc–Tc", "distance_Å": 4.89, "neighbours": 2, "spins": "parallel", "J_meV": 0.8}]}, "ground_state": {"method": "r²SCAN", "program": "dft", "energy_above_hull_meV_per_atom": 0, "magnetic_order": "antiferromagnetic"}, "notes_on_the_results": {"notes": ["They are fitted to E = −Σ J e·e over pairs of unit vectors, so a positive J favours parallel spins. There are 7 couplings, out to 7.0 Å, which take in those of longer bonds. Of the couplings, 5 are too small to tell from none, and taken as none. The fit misses the energies by 0.04 meV per spin, where those energies span 22 meV per spin.", "All of one atom's couplings add up to: Tc +21.5 meV. In such a sum each counts as positive where it favours this order. In the model, parallel spins lie 20 meV per spin above this order, with the structure held.", "In the model this order is stable against every small turn, so no spiral, canting or other order lies lower.", "In one direction its order has next to no stiffness, since its layers or chains are hardly coupled or since couplings cancel, and a lone layer or chain of such spins never quite orders. So the Monte Carlo's figure is only an estimate: the temperature at which the order spreads across the finite sample that was simulated, or across one of its layers. Whether and where the real crystal orders would depend on its anisotropy and on quantum fluctuations, which are left out.", "The magnons are from linear spin-wave theory without anisotropy. The long waves' speed in the slowest direction couldn't be settled.", "The remaining notes are on the crystal's structure and ground state.", "The crystal's relaxation moved far from the starting structure.", "Without a U, the gap in r²SCAN of a compound with moments on an open d shell can be several times too narrow."]}, "run_times": {"this_property": ["r²SCAN single point, 13 runs (spin-polarised): from 18 s (28 atoms, 45 k-points) to 94 s (56 atoms, 24 k-points) on 16 vCPUs (Intel Xeon), summing to 8.4 min.", "UppASD, classical Heisenberg Monte Carlo temperature scan with the model's ground state and spin waves, 2 runs (4 spins and 6 couplings per cell, supercells of some thousands of spins): 53 s to 5.4 min each on 16 vCPUs (AMD EPYC).", "Together these used 3.9 vCPU-hours."]}}